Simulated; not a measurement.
{"formula": "YAuSe2", "space_group": "Pc", "property": "Mössbauer parameters", "of": {"nucleus": "197Au"}, "method": {"name": "r²SCAN", "program": "dft", "known_error": "Those of linear gold(I) were 11 to 38% too small, and those of square-planar gold(III) up to 1.9 mm/s off, most of all where the measured one is near zero."}, "notes": ["Spin–orbit coupling is left out, which can move the gradients at and beside Au. In our tests it moved some heavy elements' by next to nothing, and Bi's in Bi₂Se₃ by over half."], "caution": "The crystal's structure or ground state is in some doubt; see the notes after the results.", "structure": {"cell": {"a": 6.512, "b": 3.968, "c": 7.644, "beta": 106.91}, "sites": [["Y", "2a", 0, 0.0013, 0], ["Au", "2a", 0.3832, 0.4996, 0.5955], ["Se", "2a", 0.3682, 0.0952, 0.3416], ["Se", "2a", 0.8405, 0.4923, 0.7105]], "relaxed_in": "r²SCAN", "starting_structure": "a calculated one from the Alexandria database"}, "values": {"sites": {"Au": {"isomer_shift_mm_per_s": null, "quadrupole_splitting_mm_per_s": -3.1, "Vzz_1e21_V_per_m2": -26.9, "asymmetry": 0.73, "Vzz_axis": "towards a neighbouring Se"}}}, "ground_state": {"method": "r²SCAN", "program": "dft", "energy_above_hull_meV_per_atom": 104, "magnetic_order": "none"}, "notes_on_the_results": {"notes": ["The parameters are for atoms at rest. Velocities are for the γ ray of 77.3 keV. The splitting has the sign of eQVzz, for the ground level's tabulated quadrupole moment Q of +547 mb (Stone, IAEA, INDC(NDS)-0833, 2021).", "At Au the isomer shift comes out as +2.06 mm/s.", "By Löwdin's projections in the DFT code, Au's d orbitals hold 9.62 electrons, and dxy + dx²−y² − (dxz + dyz)/2 − dz² is +0.16, with z along the axis of Vzz. These counts move charge from anions to cations, so they compare only between sites with like neighbours, and to about 0.03 electron. A positive imbalance makes Vzz more positive, but uneven p orbitals, which aren't counted, often outweigh it.", "The isomer shift is against a source in Pt, from the density at the nucleus by a straight line that is fitted to the measured shifts of 12 sites. It misses those by nearly a fifth of their range, so the shift isn't given as a value.", "The remaining notes are on the crystal's structure and ground state.", "Another structure of this formula, one built by analogy with a form of YAgSe₂, in space group Pnma, lies 47 meV per atom below the crystal.", "At its size, the gap in r²SCAN is typically 20 to 40% too narrow, by our tests, and can be under half the real one."]}, "run_times": {"this_property": ["r²SCAN single point with electric field gradients (8 atoms, 200 k-points): 61 s on 4 vCPUs (Intel Xeon).", "r²SCAN single point (8 atoms, 200 k-points): 49 s on 4 vCPUs (Intel Xeon).", "Together these used 7.3 vCPU-minutes."]}}